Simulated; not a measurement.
{"molecule": "HfCpMe2", "what": "The cross section and rate for the ionisation of (cyclopentadienyl)dimethylhafnium by electrons, with its polarisability, in the gas", "formula": "C7H11Hf", "ligands": {"Cp": "cyclopentadienyl", "Me": "methyl"}, "about": "Each species is calculated as one molecule in vacuum, in its lowest form found. Molecules are chosen to fill series, and some have never been made.", "series": ["The ions of MCpMe2, in the gas", "The ions of HfCpX2, in the gas", "The ions of HfCpₙMe2, in the gas", "The ions of HfCp₃₋ₙMeₙ, in the gas", "The ions of HfCpMeₙ, in the gas"], "method": {"structure": "The lowest form found of the neutral, a doublet, from starts that the learned potential OrbMol-v2 proposed. It was relaxed in ωB97X-D3(BJ), in PySCF.", "cross_section": "The binary-encounter-Bethe (BEB) model of Kim and Rudd (Phys. Rev. A 50, 3954), a formula with no fitted constant, on the binding and kinetic energies of Hartree–Fock orbitals from PySCF 2.15.1. Those are in def2-TZVP. The level with the largest share (100%) of the orbital that ωB97X-D3(BJ)'s ion lacks is moved to ωB97M-V's vertical ionisation energy, as is any that lies above that, and the others keep Hartree–Fock's energies, which are often too deep. The rates depend strongly on those levels, so they're rougher than the peak. It's the total over all the ions that a collision gives, but leaves out excitation followed by autoionisation. Orbitals of like energies are listed together. Atoms beyond Ne have that basis uncontracted, and SBKJC core potentials, after Huo and Kim (Chem. Phys. Lett. 319, 576). Ionisation from those cores is left out.", "on_G₀W₀'s_levels": "The same sum, on ωB97X-D3(BJ)'s orbitals in that basis, with their binding energies from PySCF's G₀W₀ (density-fitted, by analytic continuation), and with no level moved. Each estimates a band of the photoelectron spectrum, without spin–orbit coupling, though beyond about 20 eV a real band often breaks up into satellites. Levels that DFT puts deeper than 40 eV only keep DFT's energies, and are marked so. A level's make-up is Löwdin's, in the free atoms' orbitals. Each spin has levels of its own, which only roughly stand for the ion's multiplets.", "dipole_and_polarisability": "ωB97M-V without its VV10 term, in PySCF, with all electrons in x2c-TZVPPall and diffuse functions. The polarisability is the electronic part alone, from the dipole in small static fields."}, "checks_against_measurements": ["On 1 measured peak cross section of a transition metal's compound, BEB on Hartree–Fock's levels is off by 0.30 Å² (2.0%), but that is too few to judge. BEB on G₀W₀'s levels is off by 9.7%.", "The rates, and the cross sections away from the peak, aren't checked.", "On 23 measured first photoelectron bands of transition metals' compounds (mostly closed shells), G₀W₀ is off by a mean of 0.25 eV (2.6%) and at most 0.7 eV, which passes the limit of 5% that was set beforehand. Their deeper levels aren't checked.", "On 16 measured polarisabilities (of hydrides, halides, three metallocenes and OsO4), ωB97M-V is off by a mean of 0.31 Å³ (3.6%), which passes the limit of 6% that was set beforehand, as do its trends. It had no case like this one, so this counts as unchecked."], "vertical_ionisation_energy_eV": {"ωB97M-V": 6.16, "PBE0-D3(BJ)": 6.2, "r²SCAN-D4": 6.31, "B2GP-PLYP-D3(BJ)": 6.18, "CCSD(T)": 6.22}, "Hartree–Fock_orbitals_[binding_eV,kinetic_eV,electrons]": [[6.9, 26.2, 1, "moved to the ionisation energy"], [9.2, 30.0, 2], [9.6, 28.7, 2], [10.2, 30.7, 2], [10.5, 29.0, 2], [13.9, 24.6, 6], [14.1, 24.0, 2], [14.7, 36.5, 4], [15.1, 25.8, 2], [15.4, 33.7, 4], [19.6, 25.9, 2], [20.5, 35.7, 4], [24.0, 32.5, 4], [26.6, 41.3, 4], [32.3, 38.7, 2], [43.2, 43.7, 2], [44.2, 42.8, 4], [80.5, 33.1, 2], [305.4, 435.9, 14]], "BEB_cross_section_Å²": {"8 eV": 0.444, "10 eV": 1.07, "12 eV": 2.49, "15 eV": 4.77, "20 eV": 9.52, "30 eV": 16.0, "50 eV": 21.0, "70 eV": 21.9, "100 eV": 21.0, "200 eV": 16.4, "500 eV": 9.53, "1000 eV": 5.75}, "its_peak": {"eV": 70, "Å²": 21.9}, "BEB_rate_coefficient_for_Maxwellian_electrons_m³_per_s": {"kT = 2 eV": {"value": 1.6e-15, "with_the_methods'_highest_and_lowest_ionisation_energies": [1.5e-15, 1.6e-15]}, "kT = 3 eV": {"value": 8.1e-15, "with_the_methods'_highest_and_lowest_ionisation_energies": [7.8e-15, 8.1e-15]}, "kT = 5 eV": {"value": 3.9e-14, "with_the_methods'_highest_and_lowest_ionisation_energies": [3.9e-14, 3.9e-14]}, "kT = 10 eV": {"value": 1.7e-13, "with_the_methods'_highest_and_lowest_ionisation_energies": [1.7e-13, 1.7e-13]}}, "on_G₀W₀'s_levels": {"G₀W₀_levels_[binding_eV,kinetic_eV,electrons,make-up]": [[6.1, 26.7, 1, "72% Hf 5d"], [8.8, 31.9, 2, "90% C 2p"], [9.4, 30.5, 2, "86% C 2p"], [9.7, 30.4, 4, "72% C 2p"], [13.1, 25.3, 6, "58% C 2p, 38% H 1s"], [13.4, 24.5, 2, "56% C 2p, 37% H 1s"], [13.4, 37.0, 4, "78% C 2p"], [13.7, 26.3, 2, "88% C 2p"], [14.0, 34.7, 4, "70% C 2p, 26% H 1s"], [17.8, 26.3, 2, "56% C 2p, 30% H 1s"], [18.2, 36.5, 4, "48% C 2p, 25% C 2s"], [21.0, 33.3, 4, "50% C 2s, 41% H 1s"], [22.8, 42.0, 4, "54% C 2s, 29% C 2p"], [27.2, 39.2, 2, "62% C 2s, 24% C 2p"], [39.3, 43.5, 2, "98% Hf 5p"], [40.3, 42.9, 4, "97% Hf 5p", "DFT's"], [72.4, 33.6, 2, "96% Hf 5s", "DFT's"], [279.5, 435.5, 14, "99% C 1s", "DFT's"]], "BEB_cross_section_Å²": {"8 eV": 0.463, "10 eV": 1.31, "12 eV": 2.94, "15 eV": 5.95, "20 eV": 11.4, "30 eV": 18.7, "50 eV": 23.9, "70 eV": 24.7, "100 eV": 23.5, "200 eV": 18.2, "500 eV": 10.5, "1000 eV": 6.32}, "its_peak": {"eV": 67, "Å²": 24.7}, "BEB_rate_coefficient_for_Maxwellian_electrons_m³_per_s": {"kT = 2 eV": 1.8e-15, "kT = 3 eV": 9.6e-15, "kT = 5 eV": 4.7e-14, "kT = 10 eV": 2e-13}, "agreement": "Its first level, at 6.10 eV, is 1% below ωB97M-V's vertical ionisation energy without its spin–orbit shift. Its peak is 13% above that on Hartree–Fock's levels, and its rate at kT = 3 eV is 19% above theirs."}, "in_ωB97M-V": {"dipole_moment_D": 1.48, "mean_polarisability_Å³": 18.6}, "atoms_in_ωB97X-D3(BJ)_Å": "Hf 0.000 0.000 0.000; C -2.242 0.728 -0.755; C -1.586 1.950 -0.437; C -1.320 1.964 0.947; C -1.806 0.751 1.509; C -2.406 0.000 0.458; H -2.611 0.436 -1.738; H -1.304 2.726 -1.149; H -0.796 2.753 1.488; H -1.785 0.480 2.565; H -2.886 -0.974 0.560; C 1.818 1.265 -0.327; H 2.712 0.633 -0.488; H 2.037 1.924 0.534; H 1.720 1.921 -1.212; C 0.373 -2.212 -0.035; H 0.095 -2.698 0.919; H -0.209 -2.718 -0.830; H 1.438 -2.450 -0.218", "run_times": ["ωB97X-D3(BJ) relaxations of a neutral species, with its vibrations, and its single points in four functionals and with spin–orbit coupling, and its ions at that structure, its Hartree–Fock orbitals and its dipole in small fields, in PySCF (19 atoms): 1,620 s on 8 vCPUs (AMD EPYC).", "ωB97X-D3(BJ) single points of a neutral and its cation, with the neutral's Hartree–Fock orbitals and G0W0 levels, in PySCF (19 atoms): 193 s on 8 vCPUs (Intel Xeon)."]}